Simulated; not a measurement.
{"material": "amorphous SiO₂/largely crystalline HfO₂ with an oxide layer of 75% B and 25% Pm", "family": "dipole layers between amorphous silica and largely crystalline hafnia", "design": {"dopant": "B", "codopant": "Pm", "share": 25}, "added_cations_1e14_per_cm2": {"B": 5.44, "Pm": 1.81}, "method": "Learned potentials made this structure. NEP89 quenched the two films, and PET-MAD relaxed them, and then, with every mass set to 25 u, melted the middle of the stack at 5000 K, held it at 3200 K for 4.5 ps, cooled it to 1400 K in 9 ps and then to 100 K, and relaxed it. r²SCAN in our DFT code at 500 eV (PAW, Γ point, dipole correction) then relaxed it for up to 12 steps, towards 0.12 eV/Å. Atoms tagged 0 stayed where the potentials put them, and those tagged 2 moved as one body. The undoped stacks' and crystalline oxides' values were calculated beforehand in our DFT code, with the same PAW files. A threshold shift is the vacuum step of a blank, which is the same stack with a layer of HfO₂, less this stack's. The learned potential is poor for open 4f shells, so it melted La in place of Pm, and only the DFT relaxation tells the two apart. There Pm is trivalent, with its 4f electrons held in the core, so their levels are left out of the gap.", "check_against_measurements": "This method missed its check: for six elements, differences between mean shifts were 0.32 V off, where 0.25 was allowed and predicting no change gives 0.44. That supports a large change's direction, and not its size. The other quantities are unchecked. No measured shift was compared for B. No measured shift was compared for Pm.", "limits": "There is no silicon channel, gate metal or fixed charge, and the layer was put at the interface by hand. The potentials have no explicit long-range electrostatics. PET-MAD's energies favour large dipoles more than r²SCAN's do, so it probably exaggerates differences between layers. The slab's free faces can set its gap. The melt's height is fixed by an assumed volume for each oxide, which the added thickness mostly repeats.", "note": "This is one small glass. Its step scatters from glass to glass by 0.6 to 1.2 V, depending on the layer, so only the mean of many is a prediction. A state's shares are as our DFT code divides it among the atoms, and another division would give other shares.", "caution": "Some of these results are doubtful; see the notes after them.", "zero_of_the_shifts": "The blank only adds HfO₂ to HfO₂, which should shift nothing, yet its vacuum step lies 0.26 ± 0.05 V from that of the stack with no layer, for an unknown cause. So the zero of these shifts is unsure by about that much, and those from the blank were mostly more negative than the measured ones.", "threshold_shift_of_all_cells_V": {"mean": -0.311, "standard_error": 0.077, "cells": 128, "mean_from_the_stack_with_no_layer": -0.047}, "r2SCAN": {"vacuum_step_hafnia_less_silica_eV": -1.762, "slab_gap_eV": 4.073, "highest_filled_state_shares": {"O": 0.95, "Si": 0.0, "Hf": 0.05, "B": 0.0, "Pm": 0.0}, "lowest_empty_state_shares": {"O": 0.42, "Si": 0.0, "Hf": 0.58, "B": 0.0, "Pm": 0.0}, "threshold_shift_V": 0.746, "largest_force_left_eV_per_angstrom": 0.115, "dopants": {"B": {"effective_coordination_number": 2.94, "oxygen_bond_angstrom": 1.375, "share_of_its_oxygens_on_Si": 0.28, "share_of_its_oxygens_on_Hf": 0.72}, "Pm": {"effective_coordination_number": 4.17, "oxygen_bond_angstrom": 2.269, "share_of_its_oxygens_on_Si": 0.44, "share_of_its_oxygens_on_Hf": 0.67}}, "Si_O_Si_bridges": 43, "oxygens_on_one_Si": 10, "O_O_bonds": 0}, "structure_from_the_learned_potentials": {"cell_angstrom": [10.5, 10.5, 29.0], "elements": "O Si O O O Si Si Si Si O O Si O O O O Si O O O O O O Si O Si O O O O O Si O O O O Si O O Si O O Si O Si Si O O O Si Si Si Si O Si Si O Si O O O Si Si O O O O O O O O O O Hf O O O Hf Hf Hf O O O Hf O O O O Hf Hf Hf Hf O Hf Hf O O O O O Hf Hf O O O Hf Hf Hf O O O O O O O Hf O O O O O O O Hf O O Hf Hf Hf O O Hf O O O O Hf O O O O O O Hf O B O O Pm B O O B O O B O B O O O B O Pm", "tags": "10011101111111000001100011010111011110101011100001010001110100000111000122221112212121111111212211222121222122221112111221121212211122112211221211111111111111111111", "positions_angstrom": [[4.315, 0.02, 14.756], [4.524, 10.298, 6.007], [1.972, 4.996, 6.553], [3.098, 10.387, 9.929], [1.568, 5.268, 10.835], [4.308, 2.744, 11.918], [3.104, 3.962, 7.123], [0.551, 6.074, 11.831], [5.59, 0.107, 11.211], [1.159, 8.68, 10.074], [5.603, 6.756, 12.573], [1.776, 9.998, 10.755], [4.816, 9.766, 12.339], [7.038, 0.499, 11.835], [4.598, 0.019, 7.645], [3.506, 0.895, 5.344], [0.924, 6.164, 7.018], [7.426, 4.479, 6.4], [9.435, 8.549, 8.717], [10.231, 5.236, 12.98], [6.464, 6.08, 14.7], [1.912, 10.171, 6.948], [0.801, 6.593, 8.587], [9.848, 1.529, 6.351], [1.368, 7.181, 12.677], [5.479, 5.52, 11.544], [3.828, 8.836, 5.783], [9.27, 1.753, 12.045], [4.62, 3.964, 6.456], [1.955, 1.26, 16.517], [4.16, 5.779, 10.648], [0.039, 7.667, 9.536], [3.237, 8.404, 8.301], [5.178, 4.091, 12.32], [3.125, 3.319, 10.991], [0.763, 8.998, 14.587], [4.578, 9.19, 13.803], [7.57, 10.186, 7.6], [7.445, 2.931, 10.626], [2.565, 8.672, 6.827], [0.746, 0.73, 10.664], [9.697, 3.078, 6.758], [7.677, 2.056, 12.006], [3.296, 8.262, 14.008], [1.79, 8.552, 13.421], [2.15, 1.126, 6.227], [9.974, 0.565, 7.664], [9.91, 5.659, 6.634], [6.497, 2.114, 6.987], [2.982, 4.745, 10.201], [7.138, 0.727, 6.417], [9.742, 0.449, 11.213], [8.919, 4.444, 7.106], [8.658, 4.427, 8.724], [4.135, 9.626, 8.93], [7.325, 4.236, 9.678], [5.487, 9.646, 9.881], [10.101, 5.416, 14.622], [6.092, 4.233, 8.602], [2.059, 9.714, 12.318], [2.488, 2.455, 7.123], [8.942, 10.105, 8.482], [6.124, 3.7, 7.059], [1.508, 7.546, 6.344], [8.492, 1.073, 5.572], [6.865, 5.436, 10.696], [8.772, 0.289, 9.911], [9.988, 6.814, 10.82], [3.309, 4.565, 8.588], [6.03, 0.002, 5.471], [0.724, 1.404, 5.494], [4.976, 1.599, 10.998], [3.713, 2.756, 21.838], [5.463, 3.873, 22.12], [0.216, 5.283, 21.638], [5.456, 5.244, 23.588], [2.074, 6.718, 16.31], [7.038, 0.09, 19.54], [7.038, 7.092, 19.655], [7.216, 1.29, 23.229], [7.213, 0.033, 21.647], [3.726, 10.353, 18.904], [1.962, 10.494, 23.601], [9.037, 4.342, 17.437], [7.21, 8.007, 21.83], [5.687, 8.969, 20.054], [3.589, 2.204, 18.063], [7.623, 2.848, 16.91], [3.694, 8.304, 19.277], [3.699, 1.575, 19.928], [0.204, 6.278, 19.367], [3.922, 0.425, 16.994], [3.701, 5.284, 21.638], [8.797, 1.221, 16.805], [8.966, 3.872, 22.122], [8.96, 5.246, 23.59], [2.323, 4.58, 17.305], [2.433, 3.609, 19.899], [8.968, 10.494, 23.599], [5.463, 10.494, 23.602], [5.46, 9.124, 22.13], [3.666, 5.041, 19.043], [3.71, 0.032, 21.646], [3.952, 2.013, 13.334], [0.215, 2.757, 21.84], [3.706, 6.535, 23.223], [1.963, 3.874, 22.126], [1.428, 2.793, 18.106], [0.215, 0.034, 21.642], [0.209, 8.008, 21.833], [5.467, 2.437, 23.649], [1.955, 7.687, 23.653], [5.407, 4.055, 19.875], [0.222, 8.209, 18.469], [8.775, 9.317, 20.096], [3.714, 1.287, 23.229], [7.024, 8.169, 17.958], [10.084, 6.131, 17.399], [10.21, 2.671, 16.965], [1.966, 2.436, 23.656], [5.461, 7.684, 23.651], [8.913, 6.634, 19.996], [5.166, 4.591, 17.636], [7.208, 6.537, 23.218], [8.906, 4.591, 15.353], [7.206, 5.283, 21.634], [0.553, 7.914, 16.467], [8.961, 9.125, 22.126], [0.215, 1.286, 23.23], [10.423, 4.208, 18.971], [1.917, 9.124, 20.097], [0.123, 10.029, 19.407], [7.217, 2.758, 21.835], [8.956, 7.687, 23.65], [9.831, 7.0, 14.971], [2.372, 6.617, 19.267], [1.959, 9.125, 22.126], [3.708, 8.008, 21.839], [5.652, 1.412, 19.974], [4.675, 8.629, 17.38], [1.96, 5.245, 23.6], [8.964, 2.437, 23.656], [7.316, 5.024, 18.619], [0.209, 6.539, 23.223], [6.203, 10.385, 17.544], [1.811, 5.376, 16.292], [8.731, 0.876, 18.764], [0.047, 10.359, 17.125], [8.678, 8.927, 13.905], [6.037, 4.463, 18.676], [8.403, 0.038, 15.308], [4.978, 6.643, 19.473], [5.989, 8.988, 17.564], [4.679, 2.055, 15.638], [1.014, 4.854, 15.291], [1.361, 0.06, 16.752], [5.918, 8.364, 14.264], [5.98, 6.98, 13.887], [9.671, 9.614, 12.092], [7.15, 2.671, 13.366], [2.212, 9.489, 16.812], [4.339, 1.434, 14.506], [1.303, 1.23, 19.329], [6.384, 3.828, 15.156]]}, "structure_after_r2SCAN": {"cell_angstrom": [10.5, 10.5, 29.0], "elements": "O Si O O O Si Si Si Si O O Si O O O O Si O O O O O O Si O Si O O O O O Si O O O O Si O O Si O O Si O Si Si O O O Si Si Si Si O Si Si O Si O O O Si Si O O O O O O O O O O Hf O O O Hf Hf Hf O O O Hf O O O O Hf Hf Hf Hf O Hf Hf O O O O O Hf Hf O O O Hf Hf Hf O O O O O O O Hf O O O O O O O Hf O O Hf Hf Hf O O Hf O O O O Hf O O O O O O Hf O B O O Pm B O O B O O B O B O O O B O Pm", "tags": "10011101111111000001100011010111011110101011100001010001110100000111000122221112212121111111212211222121222122221112111221121212211122112211221211111111111111111111", "positions_angstrom": [[4.582, 0.022, 14.637], [4.524, 10.298, 6.007], [1.972, 4.996, 6.553], [3.116, 10.439, 9.881], [1.609, 5.274, 10.771], [4.374, 2.722, 11.826], [3.104, 3.962, 7.123], [0.636, 6.099, 11.763], [5.661, 0.119, 11.12], [1.186, 8.716, 10.017], [5.644, 6.711, 12.569], [1.797, 10.037, 10.697], [4.905, 9.731, 12.225], [7.074, 0.528, 11.802], [4.598, 0.019, 7.645], [3.506, 0.895, 5.344], [0.924, 6.164, 7.018], [7.426, 4.479, 6.4], [9.435, 8.549, 8.717], [10.331, 5.23, 12.884], [6.554, 6.053, 14.687], [1.912, 10.171, 6.948], [0.801, 6.593, 8.587], [9.848, 1.529, 6.351], [1.494, 7.186, 12.598], [5.52, 5.501, 11.519], [3.828, 8.836, 5.783], [9.315, 1.763, 12.029], [4.62, 3.964, 6.456], [2.266, 1.27, 16.296], [4.196, 5.771, 10.637], [0.061, 7.695, 9.517], [3.237, 8.404, 8.301], [5.249, 4.051, 12.247], [3.153, 3.31, 10.966], [0.93, 9.021, 14.485], [4.762, 9.172, 13.696], [7.57, 10.186, 7.6], [7.478, 2.943, 10.618], [2.565, 8.672, 6.827], [0.763, 0.76, 10.628], [9.697, 3.078, 6.758], [7.725, 2.071, 11.994], [3.455, 8.276, 13.897], [1.947, 8.561, 13.316], [2.15, 1.126, 6.227], [9.974, 0.565, 7.664], [9.91, 5.659, 6.634], [6.497, 2.114, 6.987], [3.023, 4.737, 10.186], [7.138, 0.727, 6.417], [9.769, 0.462, 11.192], [8.919, 4.444, 7.106], [8.658, 4.427, 8.724], [4.135, 9.626, 8.93], [7.334, 4.239, 9.668], [5.522, 9.625, 9.819], [10.268, 5.437, 14.507], [6.092, 4.233, 8.602], [2.15, 9.74, 12.24], [2.488, 2.455, 7.123], [8.942, 10.105, 8.482], [6.124, 3.7, 7.059], [1.508, 7.546, 6.344], [8.492, 1.073, 5.572], [6.907, 5.458, 10.671], [8.781, 0.296, 9.905], [10.038, 6.853, 10.815], [3.309, 4.565, 8.588], [6.03, 0.002, 5.471], [0.724, 1.404, 5.494], [5.032, 1.599, 10.87], [4.054, 2.756, 21.594], [5.804, 3.873, 21.876], [0.557, 5.283, 21.394], [5.797, 5.244, 23.345], [2.319, 6.737, 16.095], [7.373, 0.081, 19.288], [7.367, 7.098, 19.426], [7.557, 1.29, 22.985], [7.554, 0.033, 21.403], [4.06, 10.357, 18.699], [2.303, 10.494, 23.357], [9.333, 4.336, 17.284], [7.551, 8.007, 21.586], [6.027, 8.959, 19.819], [3.916, 2.221, 17.846], [7.918, 2.838, 16.774], [4.019, 8.301, 19.048], [4.061, 1.588, 19.698], [0.524, 6.282, 19.182], [4.246, 0.436, 16.797], [4.042, 5.284, 21.394], [9.125, 1.243, 16.572], [9.307, 3.872, 21.878], [9.3, 5.246, 23.346], [2.64, 4.585, 17.052], [2.767, 3.626, 19.668], [9.309, 10.494, 23.355], [5.804, 10.495, 23.358], [5.801, 9.125, 21.886], [3.983, 5.037, 18.792], [4.051, 0.032, 21.402], [4.031, 1.937, 13.209], [0.556, 2.757, 21.596], [4.047, 6.535, 22.979], [2.304, 3.874, 21.882], [1.738, 2.796, 17.871], [0.556, 0.034, 21.398], [0.55, 8.008, 21.589], [5.808, 2.437, 23.405], [2.296, 7.687, 23.409], [5.723, 4.037, 19.652], [0.531, 8.213, 18.297], [9.1, 9.323, 19.855], [4.055, 1.287, 22.985], [7.353, 8.195, 17.725], [10.38, 6.131, 17.232], [10.531, 2.699, 16.738], [2.307, 2.436, 23.412], [5.802, 7.684, 23.407], [9.235, 6.635, 19.808], [5.526, 4.551, 17.408], [7.549, 6.537, 22.974], [9.079, 4.623, 15.245], [7.547, 5.283, 21.39], [0.803, 7.933, 16.302], [9.302, 9.125, 21.882], [0.556, 1.286, 22.986], [10.738, 4.204, 18.791], [2.254, 9.128, 19.862], [0.452, 10.042, 19.175], [7.558, 2.758, 21.592], [9.297, 7.687, 23.406], [10.01, 7.024, 14.839], [2.701, 6.604, 19.04], [2.3, 9.125, 21.882], [4.05, 8.008, 21.595], [6.007, 1.406, 19.753], [4.987, 8.594, 17.169], [2.301, 5.245, 23.356], [9.305, 2.437, 23.412], [7.632, 5.041, 18.448], [0.55, 6.539, 22.979], [6.474, 10.383, 17.314], [2.057, 5.398, 16.086], [9.052, 0.886, 18.528], [0.365, 10.365, 16.914], [8.852, 8.863, 13.843], [6.369, 4.453, 18.476], [8.655, 0.01, 15.16], [5.311, 6.626, 19.231], [6.292, 8.982, 17.33], [4.982, 2.095, 15.431], [1.201, 4.884, 15.13], [1.68, 0.067, 16.537], [6.118, 8.357, 14.155], [6.101, 6.943, 13.851], [9.727, 9.611, 12.043], [7.22, 2.677, 13.36], [2.528, 9.497, 16.626], [4.565, 1.438, 14.347], [1.626, 1.243, 19.091], [6.619, 3.843, 15.151]]}, "notes_on_the_results": {"known_limit": "Where our DFT code holds a lanthanide's 4f shell in the core, it uses pslibrary's PAW files with an added f projector. That projector was set by agreement with VASP, so a repeat in VASP isn't wholly independent. "}, "run_times": ["melt and quench of 2 cells with the learned potential PET-MAD, 64 runs (164 atoms): 3,337 to 7,454 s each on 4 vCPUs (AMD EPYC).", "r²SCAN relaxation in our DFT code, 128 runs (164 atoms): 127 to 736 s each on 16 vCPUs (AMD EPYC, Intel Xeon).", "HSE06 single point in our DFT code, 4 runs (164 atoms): 388 to 731 s each on 16 vCPUs (AMD EPYC, Intel Xeon)."]}